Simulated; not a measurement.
{"formula": "Fe4Pd5", "space_group": "I4/mmm", "property": "phonon-limited electrical resistivity", "method": {"name": "An attempt at harmonic phonons and their coupling to each spin's electrons by linear response in PBEsol, without spin–orbit coupling", "program": "dft", "known_error": "It leaves out magnons and disorder of the spins, and in our tests it gave 0.24 to 0.79 times the measured resistivities of seven magnets that are ordered at 300 K, and Fe's current a polarisation of 21%, against 77% measured in a film (arXiv:2412.20531)."}, "notes": ["It's in PBEsol since we don't run r²SCAN's linear response on magnets.", "The remaining notes are on the crystal's structure and ground state.", "r²SCAN puts the magnetic metals Cr, Fe and Co too low in energy beside many of their compounds, so one that has been made can seem unstable, most of all where that element is among its competing phases.", "r²SCAN can give a metal moments that are too large, or that the real one lacks, and can choose the wrong order."], "structure": {"cell": {"a": 7.931, "c": 3.979}, "sites": [["Fe", "8i", 0.338, 0, 0], ["Pd", "2a", 0, 0, 0], ["Pd", "8h", 0.3293, 0.3293, 0]], "relaxed_in": "r²SCAN", "starting_structure": "a calculated one from the Alexandria database"}, "values": {"resistivity_300K_microohm_cm": null}, "ground_state": {"method": "r²SCAN", "program": "dft", "energy_above_hull_meV_per_atom": 43, "magnetic_order": "ferromagnetic"}, "notes_on_the_results": {"notes": ["No value is given. In PBEsol it has an imaginary harmonic phonon, of 2.5i meV at q = (0.33, 0.33, 0) in the reciprocal axes of the cell that is given. In this magnetic order the crystal may distort, or be held by its atoms' own motion, or the functional may be wrong. A mode this small can also come from too few k-points. In that phonon, Fe has 68% of the atoms' mean square displacement and Pd 32%. That displacement is 100% in the plane of a and b. Of the mean square motion between Fe and its nearest neighbours (Pd and Fe), 30% is along the bonds and the rest across them. For the linear response, the crystal was first relaxed again in PBEsol, where its volume is 3.8% smaller and its cell's proportions change by 5%. The moments within its atoms' spheres are 12% below the ground state's, and its net moment is 13.00 μB per formula unit, against the ground state's 14.38."]}, "run_times": {"this_property": ["PBEsol single point, 2 runs (9 atoms, spin-polarised): 7 s (81 k-points) and 60 s (1,029 k-points) on 4 vCPUs (Intel Xeon).", "PBEsol relaxation (9 atoms, 320 k-points, spin-polarised, 7 steps): 12 s on 16 vCPUs (Intel Xeon).", "PBEsol DFPT electron–phonon coupling with its ground state and Boltzmann resistivity, stopped early after an imaginary phonon (9 atoms, 9×9×9 k-mesh, 3×3×3 q-mesh, spin-polarised): 2.8 h on 60 vCPUs (Intel Xeon).", "Together these used 168 vCPU-hours."]}}